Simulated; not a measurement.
{"formula": "PtZnSb", "space_group": "F-43m", "property": "Bader charges", "method": {"name": "r²SCAN, with Bader's analysis of the density", "program": "our DFT code", "known_error": "In our tests on over 100 crystals, our DFT code's and VASP's mean charges of an element differed by 0.01 e in the median, and by about 0.3 e at most, in perchlorates, where our DFT code's match a calculation with all the electrons."}, "notes": ["A Bader charge is not an oxidation state: in a salt it's usually smaller, and in an alloy it also counts how the atoms share the space.", "Our own script averages the atoms' charges, and gives any maximum of the density on a bond between two like atoms of a non-metal or metalloid to those atoms.", "Electrons between the atoms, as in an electride, count as an atom's unless the density has a maximum there.", "The values leave out spin–orbit coupling."], "values": {"mean_charges_e": {"Pt": -1.13, "Zn": 0.6, "Sb": 0.53}, "mean_basin_volumes_Å3": {"Pt": 23.2, "Zn": 13.7, "Sb": 22.4}}, "structure": {"cell": {"a": 6.193}, "sites": [["Pt", "4a", 0, 0, 0], ["Zn", "4c", 0.25, 0.25, 0.25], ["Sb", "4d", 0.75, 0.75, 0.75]], "relaxed_in": "r²SCAN", "starting_structure": "a calculated one from the Alexandria database"}, "ground_state": {"method": "r²SCAN", "program": "our DFT code", "energy_above_hull_meV_per_atom": 55, "magnetic_order": "none"}, "run_times": {"this_property": ["Our DFT code, r²SCAN single point with Bader charges (3 atoms, 15×15×15 k-mesh): 15 s on 4 vCPUs (AMD EPYC)."]}}